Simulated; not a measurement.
{"material": "amorphous BTaO₄ on GaN", "family": "amorphous insulators on GaN and silicon carbide", "design": {"channel": "GaN", "host": "Ta", "guest": "B", "share": 0.5, "nitrogen": 0}, "what": "one periodic stack of amorphous BTaO₄ and GaN(0001), with two interfaces", "formula": "Ga120Ta19B19H18N120O85", "method": "Quenched from the melt with the learned potential PET-MAD, and partly relaxed in r²SCAN with the channel's inner planes held. The barriers use this stack's line-up, HSE06 edges for the channel, and dielectric-dependent PBE0 edges for the vibrating glass. The channel is two mirrored halves, whose backs are capped with hydrogen and face each other across a gap.", "check_against_measurements": {"summary": "Barriers for holes were compared with 18 photoemission values from three groups, mostly of simple oxides on GaN. A change of insulator within one group's values was 0.63 eV off, against 1.03 eV for predicting no change, but among the metal oxides alone it was hardly better than predicting no change. Barriers for electrons failed the same check (1.6 eV off, no better than no change), and oxynitrides, the interface's own dipole and the other properties are unchecked.", "properties": {"barrier for holes": {"bar": "missed, with an error in a change of 0.63 eV, where 0.5 was allowed and predicting no change gives 1.03", "least_change_taken_as_resolved": "0.65 eV"}}, "failed": {"barrier for electrons": "an error in a change of 1.63 eV, against a bar of 0.50 and 1.60 for predicting no change"}}, "known_limit": "Against 12 measured cases on GaN and SiC, ten of this method's conduction edges were within about 0.8 eV, as often high as low. MgO's was about 3 eV too low, and that of an oxide of Al and Ti 1.5 eV too high. So a change in the barrier for electrons between insulators was no better than predicting none.", "caveats": ["By our own rule, a cell is partly crystallised if its cations' strongest Bragg peak is over half a perfect crystal's. Glassy ones have 0.15 to 0.4 of it, and some lie between.", "The hybrid's gaps of these glasses can miss those of real films by about 2 eV either way. Silica's is 9.9 eV against a measured 8.9 (Afanas'ev and Stesmans, 2000), and MgO's barriers on GaN are 2.3 eV for holes and 0.1 for electrons, against a measured 1.2 and 2.8 (Supardan and colleagues, 2019)."], "against_photoemission": "This very pair wasn't compared. In the check's Ta₂O₅ on GaN, the insulator's conduction edge over the channel's valence edge is 0.78 eV above one group's measured value, and the barrier for holes is 0.44 eV above one group's measured value. This design may miss by another amount.", "quench_ps": 13.8, "partly_crystallised": false, "strongest_bragg_peak_of_the_cations": 0.191, "barriers_ev": {"electrons": 1.697, "holes": 1.671}, "r2scan_gap_at_one_k_point_ev": 2.405, "largest_force_left_ev_angstrom": 0.072, "structure_from_learned_potential": {"lattice_angstrom": [[9.567, 5.524, 0.0], [-9.567, 5.524, 0.0], [0.0, 0.0, 46.099]], "sites_fractional": [["Ga", 0.9909, 0.4915, 0.6105], ["Ga", 0.1577, 0.8427, 0.6105], ["Ga", 0.0008, 0.0048, 0.6065], ["Ga", 0.1644, 0.3349, 0.6077], ["Ga", 0.3329, 0.6678, 0.6083], ["Ga", 0.3389, 0.1669, 0.6089], ["Ga", 0.5069, 0.5025, 0.6104], ["Ga", 0.6696, 0.8325, 0.6083], ["Ga", 0.5007, 0.9971, 0.606], ["Ga", 0.6683, 0.3305, 0.6099], ["Ga", 0.8326, 0.6618, 0.6035], ["Ga", 0.8342, 0.1649, 0.6062], ["N", 0.1611, 0.6689, 0.5988], ["N", 0.33, 0.9957, 0.5945], ["N", 0.172, 0.1696, 0.5955], ["N", 0.3372, 0.5016, 0.596], ["N", 0.5013, 0.8295, 0.5943], ["N", 0.5041, 0.3362, 0.5953], ["N", 0.6655, 0.6658, 0.5935], ["N", 0.8324, 0.9971, 0.593], ["N", 0.6668, 0.1659, 0.5938], ["N", 0.8303, 0.4934, 0.5932], ["N", 0.9957, 0.8352, 0.5928], ["N", 0.9989, 0.3334, 0.5931], ["Ga", 0.1649, 0.6669, 0.5538], ["Ga", 0.3323, 0.9992, 0.5524], ["Ga", 0.1681, 0.1675, 0.5525], ["Ga", 0.3348, 0.5002, 0.553], ["Ga", 0.5007, 0.8327, 0.5521], ["Ga", 0.5015, 0.3345, 0.553], ["Ga", 0.6655, 0.6663, 0.5518], ["Ga", 0.8329, 0.9991, 0.5515], ["Ga", 0.667, 0.1675, 0.552], ["Ga", 0.8327, 0.4976, 0.5517], ["Ga", 0.0001, 0.8339, 0.5513], ["Ga", 0.9997, 0.3338, 0.5518], ["N", 0.0, 0.5, 0.5384], ["N", 0.1667, 0.8333, 0.5384], ["N", 0.0, 0.0, 0.5384], ["N", 0.1667, 0.3333, 0.5384], ["N", 0.3333, 0.6667, 0.5384], ["N", 0.3333, 0.1667, 0.5384], ["N", 0.5, 0.5, 0.5384], ["N", 0.6667, 0.8333, 0.5384], ["N", 0.5, 0.0, 0.5384], ["N", 0.6667, 0.3333, 0.5384], ["N", 0.8333, 0.6667, 0.5384], ["N", 0.8333, 0.1667, 0.5384], ["Ga", 0.0, 0.5, 0.496], ["Ga", 0.1667, 0.8333, 0.496], ["Ga", 0.0, 0.0, 0.496], ["Ga", 0.1667, 0.3333, 0.496], ["Ga", 0.3333, 0.6667, 0.496], ["Ga", 0.3333, 0.1667, 0.496], ["Ga", 0.5, 0.5, 0.496], ["Ga", 0.6667, 0.8333, 0.496], ["Ga", 0.5, 0.0, 0.496], ["Ga", 0.6667, 0.3333, 0.496], ["Ga", 0.8333, 0.6667, 0.496], ["Ga", 0.8333, 0.1667, 0.496], ["N", 0.1667, 0.6667, 0.4821], ["N", 0.3333, 1.0, 0.4821], ["N", 0.1667, 0.1667, 0.4821], ["N", 0.3333, 0.5, 0.4821], ["N", 0.5, 0.8333, 0.4821], ["N", 0.5, 0.3333, 0.4821], ["N", 0.6667, 0.6667, 0.4821], ["N", 0.8333, 1.0, 0.4821], ["N", 0.6667, 0.1667, 0.4821], ["N", 0.8333, 0.5, 0.4821], ["N", 0.0, 0.8333, 0.4821], ["N", 1.0, 0.3333, 0.4821], ["Ga", 0.1667, 0.6667, 0.4396], ["Ga", 0.3333, 1.0, 0.4396], ["Ga", 0.1667, 0.1667, 0.4396], ["Ga", 0.3333, 0.5, 0.4396], ["Ga", 0.5, 0.8333, 0.4396], ["Ga", 0.5, 0.3333, 0.4396], ["Ga", 0.6667, 0.6667, 0.4396], ["Ga", 0.8333, 1.0, 0.4396], ["Ga", 0.6667, 0.1667, 0.4396], ["Ga", 0.8333, 0.5, 0.4396], ["Ga", 0.0, 0.8333, 0.4396], ["Ga", 1.0, 0.3333, 0.4396], ["N", 0.0, 0.5, 0.4257], ["N", 0.1667, 0.8333, 0.4257], ["N", 0.0, 0.0, 0.4257], ["N", 0.1667, 0.3333, 0.4257], ["N", 0.3333, 0.6667, 0.4257], ["N", 0.3333, 0.1667, 0.4257], ["N", 0.5, 0.5, 0.4257], ["N", 0.6667, 0.8333, 0.4257], ["N", 0.5, 0.0, 0.4257], ["N", 0.6667, 0.3333, 0.4257], ["N", 0.8333, 0.6667, 0.4257], ["N", 0.8333, 0.1667, 0.4257], ["Ga", 0.0, 0.5, 0.3833], ["Ga", 0.1667, 0.8333, 0.3833], ["Ga", 0.0, 0.0, 0.3833], ["Ga", 0.1667, 0.3333, 0.3833], ["Ga", 0.3333, 0.6667, 0.3833], ["Ga", 0.3333, 0.1667, 0.3833], ["Ga", 0.5, 0.5, 0.3833], ["Ga", 0.6667, 0.8333, 0.3833], ["Ga", 0.5, 0.0, 0.3833], ["Ga", 0.6667, 0.3333, 0.3833], ["Ga", 0.8333, 0.6667, 0.3833], ["Ga", 0.8333, 0.1667, 0.3833], ["N", 0.1667, 0.6667, 0.3694], ["N", 0.3333, 1.0, 0.3694], ["N", 0.1667, 0.1667, 0.3694], ["N", 0.3333, 0.5, 0.3694], ["N", 0.5, 0.8333, 0.3694], ["N", 0.5, 0.3333, 0.3694], ["N", 0.6667, 0.6667, 0.3694], ["N", 0.8333, 1.0, 0.3694], ["N", 0.6667, 0.1667, 0.3694], ["N", 0.8333, 0.5, 0.3694], ["N", 0.0, 0.8333, 0.3694], ["N", 1.0, 0.3333, 0.3694], ["H", 0.3333, 1.0, 0.3473], ["H", 0.1667, 0.1667, 0.3473], ["H", 0.3333, 0.5, 0.3473], ["H", 0.5, 0.8333, 0.3473], ["H", 0.6667, 0.6667, 0.3473], ["H", 0.6667, 0.1667, 0.3473], ["H", 0.8333, 0.5, 0.3473], ["H", 0.0, 0.8333, 0.3473], ["H", 1.0, 0.3333, 0.3473], ["Ga", 0.9965, 0.4973, 0.0013], ["Ga", 0.1636, 0.8315, 0.9992], ["Ga", 0.9985, 0.999, 0.0013], ["Ga", 0.169, 0.332, 0.0014], ["Ga", 0.3381, 0.6712, 0.0001], ["Ga", 0.3323, 0.1639, 0.0001], ["Ga", 0.498, 0.4966, 0.0016], ["Ga", 0.6688, 0.8312, 0.9995], ["Ga", 0.4996, 0.0011, 0.0004], ["Ga", 0.6666, 0.3342, 0.9989], ["Ga", 0.8319, 0.6641, 0.0006], ["Ga", 0.8339, 0.1663, 0.0022], ["N", 0.1665, 0.6655, 0.0129], ["N", 0.3297, 0.9965, 0.014], ["N", 0.1669, 0.1643, 0.0147], ["N", 0.3323, 0.5015, 0.0142], ["N", 0.5059, 0.8378, 0.014], ["N", 0.4994, 0.3294, 0.0142], ["N", 0.6644, 0.6628, 0.0142], ["N", 0.8319, 0.9985, 0.0148], ["N", 0.6679, 0.1691, 0.0136], ["N", 0.8314, 0.4985, 0.0147], ["N", 0.998, 0.8319, 0.014], ["N", 0.0029, 0.3344, 0.0145], ["Ga", 0.167, 0.6669, 0.0558], ["Ga", 0.3326, 0.9995, 0.0561], ["Ga", 0.167, 0.1661, 0.0566], ["Ga", 0.3332, 0.5005, 0.0565], ["Ga", 0.5016, 0.8344, 0.0562], ["Ga", 0.5003, 0.3325, 0.0563], ["Ga", 0.6666, 0.6665, 0.0564], ["Ga", 0.8328, 0.9992, 0.0566], ["Ga", 0.6667, 0.1674, 0.0561], ["Ga", 0.8325, 0.4996, 0.0565], ["Ga", 0.0, 0.8331, 0.0562], ["Ga", 0.0008, 0.3338, 0.0567], ["N", 0.0, 0.5, 0.0702], ["N", 0.1667, 0.8333, 0.0702], ["N", 0.0, 0.0, 0.0702], ["N", 0.1667, 0.3333, 0.0702], ["N", 0.3333, 0.6667, 0.0702], ["N", 0.3333, 0.1667, 0.0702], ["N", 0.5, 0.5, 0.0702], ["N", 0.6667, 0.8333, 0.0702], ["N", 0.5, 0.0, 0.0702], ["N", 0.6667, 0.3333, 0.0702], ["N", 0.8333, 0.6667, 0.0702], ["N", 0.8333, 0.1667, 0.0702], ["Ga", 0.0, 0.5, 0.1127], ["Ga", 0.1667, 0.8333, 0.1127], ["Ga", 0.0, 0.0, 0.1127], ["Ga", 0.1667, 0.3333, 0.1127], ["Ga", 0.3333, 0.6667, 0.1127], ["Ga", 0.3333, 0.1667, 0.1127], ["Ga", 0.5, 0.5, 0.1127], ["Ga", 0.6667, 0.8333, 0.1127], ["Ga", 0.5, 0.0, 0.1127], ["Ga", 0.6667, 0.3333, 0.1127], ["Ga", 0.8333, 0.6667, 0.1127], ["Ga", 0.8333, 0.1667, 0.1127], ["N", 0.1667, 0.6667, 0.1266], ["N", 0.3333, 1.0, 0.1266], ["N", 0.1667, 0.1667, 0.1266], ["N", 0.3333, 0.5, 0.1266], ["N", 0.5, 0.8333, 0.1266], ["N", 0.5, 0.3333, 0.1266], ["N", 0.6667, 0.6667, 0.1266], ["N", 0.8333, 1.0, 0.1266], ["N", 0.6667, 0.1667, 0.1266], ["N", 0.8333, 0.5, 0.1266], ["N", 0.0, 0.8333, 0.1266], ["N", 1.0, 0.3333, 0.1266], ["Ga", 0.1667, 0.6667, 0.169], ["Ga", 0.3333, 1.0, 0.169], ["Ga", 0.1667, 0.1667, 0.169], ["Ga", 0.3333, 0.5, 0.169], ["Ga", 0.5, 0.8333, 0.169], ["Ga", 0.5, 0.3333, 0.169], ["Ga", 0.6667, 0.6667, 0.169], ["Ga", 0.8333, 1.0, 0.169], ["Ga", 0.6667, 0.1667, 0.169], ["Ga", 0.8333, 0.5, 0.169], ["Ga", 0.0, 0.8333, 0.169], ["Ga", 1.0, 0.3333, 0.169], ["N", 0.0, 0.5, 0.1829], ["N", 0.1667, 0.8333, 0.1829], ["N", 0.0, 0.0, 0.1829], ["N", 0.1667, 0.3333, 0.1829], ["N", 0.3333, 0.6667, 0.1829], ["N", 0.3333, 0.1667, 0.1829], ["N", 0.5, 0.5, 0.1829], ["N", 0.6667, 0.8333, 0.1829], ["N", 0.5, 0.0, 0.1829], ["N", 0.6667, 0.3333, 0.1829], ["N", 0.8333, 0.6667, 0.1829], ["N", 0.8333, 0.1667, 0.1829], ["Ga", 0.0, 0.5, 0.2254], ["Ga", 0.1667, 0.8333, 0.2254], ["Ga", 0.0, 0.0, 0.2254], ["Ga", 0.1667, 0.3333, 0.2254], ["Ga", 0.3333, 0.6667, 0.2254], ["Ga", 0.3333, 0.1667, 0.2254], ["Ga", 0.5, 0.5, 0.2254], ["Ga", 0.6667, 0.8333, 0.2254], ["Ga", 0.5, 0.0, 0.2254], ["Ga", 0.6667, 0.3333, 0.2254], ["Ga", 0.8333, 0.6667, 0.2254], ["Ga", 0.8333, 0.1667, 0.2254], ["N", 0.1667, 0.6667, 0.2392], ["N", 0.3333, 1.0, 0.2392], ["N", 0.1667, 0.1667, 0.2392], ["N", 0.3333, 0.5, 0.2392], ["N", 0.5, 0.8333, 0.2392], ["N", 0.5, 0.3333, 0.2392], ["N", 0.6667, 0.6667, 0.2392], ["N", 0.8333, 1.0, 0.2392], ["N", 0.6667, 0.1667, 0.2392], ["N", 0.8333, 0.5, 0.2392], ["N", 0.0, 0.8333, 0.2392], ["N", 1.0, 0.3333, 0.2392], ["H", 0.3333, 1.0, 0.2614], ["H", 0.1667, 0.1667, 0.2614], ["H", 0.3333, 0.5, 0.2614], ["H", 0.5, 0.8333, 0.2614], ["H", 0.6667, 0.6667, 0.2614], ["H", 0.6667, 0.1667, 0.2614], ["H", 0.8333, 0.5, 0.2614], ["H", 0.0, 0.8333, 0.2614], ["H", 1.0, 0.3333, 0.2614], ["O", 0.1593, 0.7776, 0.7937], ["Ta", 0.8002, 0.4935, 0.932], ["O", 0.1496, 0.8185, 0.9599], ["Ta", 0.4052, 0.9219, 0.725], ["O", 0.3932, 0.7209, 0.9624], ["O", 0.1122, 0.2344, 0.7905], ["O", 0.6954, 0.8142, 0.6479], ["O", 0.5681, 0.5289, 0.6496], ["O", 0.4455, 0.2672, 0.9133], ["O", 0.8276, 0.3128, 0.6902], ["Ta", 0.7576, 0.7076, 0.6676], ["O", 0.4594, 0.6777, 0.8698], ["O", 0.7738, 0.4001, 0.7851], ["O", 0.5657, 0.671, 0.8102], ["O", 0.7128, 0.8047, 0.8989], ["O", 0.8463, 0.18, 0.8031], ["Ta", 0.3863, 0.2374, 0.7437], ["O", 0.436, 0.7863, 0.6973], ["O", 0.9891, 0.0351, 0.6491], ["O", 0.5982, 0.0704, 0.7037], ["O", 0.1988, 0.204, 0.7315], ["B", 0.8868, 0.8518, 0.8508], ["Ta", 0.0248, 0.3031, 0.816], ["O", 0.4916, 0.0405, 0.9622], ["B", 0.3485, 0.6494, 0.8875], ["O", 0.9043, 0.9594, 0.8669], ["Ta", 0.8295, 0.807, 0.9342], ["B", 0.5795, 0.1954, 0.8252], ["Ta", 0.3504, 0.3383, 0.9353], ["B", 0.8078, 0.9534, 0.8882], ["O", 0.6849, 0.2996, 0.6506], ["O", 0.2652, 0.7589, 0.7418], ["B", 0.5191, 0.7614, 0.8044], ["O", 0.8365, 0.6616, 0.9603], ["B", 0.3978, 0.7379, 0.6723], ["O", 0.2169, 0.5374, 0.8811], ["B", 0.2117, 0.3858, 0.6674], ["O", 0.0924, 0.4829, 0.8035], ["O", 0.3217, 0.3611, 0.6668], ["O", 0.8674, 0.1789, 0.9628], ["O", 0.3686, 0.725, 0.912], ["O", 0.6159, 0.9013, 0.8053], ["Ta", 0.4927, 0.4258, 0.6876], ["Ta", 0.743, 0.1978, 0.883], ["O", 0.7416, 0.0284, 0.8804], ["O", 0.1917, 0.4399, 0.6928], ["O", 0.5177, 0.9452, 0.7566], ["O", 0.1696, 0.2632, 0.9091], ["B", 0.9866, 0.6576, 0.7501], ["O", 0.1209, 0.9207, 0.6445], ["O", 0.5681, 0.1309, 0.8001], ["O", 0.1052, 0.0144, 0.7891], ["O", 0.5795, 0.3434, 0.7547], ["O", 0.9874, 0.0051, 0.961], ["B", 0.3141, 0.6711, 0.9389], ["B", 0.1371, 0.8695, 0.9341], ["O", 0.9364, 0.4489, 0.6481], ["B", 0.8224, 0.3564, 0.6625], ["O", 0.6672, 0.5024, 0.8142], ["O", 0.2442, 0.5092, 0.7565], ["O", 0.4025, 0.1724, 0.6456], ["B", 0.572, 0.41, 0.8336], ["Ta", 0.2109, 0.6495, 0.7774], ["O", 0.8784, 0.0803, 0.6909], ["O", 0.0189, 0.5636, 0.7512], ["O", 0.9404, 0.3142, 0.856], ["B", 0.7067, 0.7222, 0.8158], ["O", 0.71, 0.8165, 0.9612], ["Ta", 0.0995, 0.3447, 0.8804], ["O", 0.5134, 0.9902, 0.6452], ["B", 0.0523, 0.5484, 0.9398], ["B", 0.0255, 0.9331, 0.6602], ["O", 0.5426, 0.4667, 0.8571], ["B", 0.1765, 0.1556, 0.7873], ["Ta", 0.4347, 0.0997, 0.9302], ["O", 0.2613, 0.9534, 0.9184], ["O", 0.3358, 0.1743, 0.9595], ["O", 0.8103, 0.7853, 0.7963], ["O", 0.9381, 0.8506, 0.6816], ["O", 0.7152, 0.2269, 0.7511], ["O", 0.1705, 0.2987, 0.9611], ["O", 0.3185, 0.2283, 0.7817], ["O", 0.0141, 0.8455, 0.9221], ["O", 0.7272, 0.6036, 0.912], ["O", 0.8459, 0.6483, 0.6429], ["Ta", 0.1773, 0.3654, 0.7301], ["O", 0.9869, 0.2892, 0.7339], ["O", 0.5705, 0.1053, 0.9045], ["Ta", 0.9947, 0.1655, 0.94], ["O", 0.8336, 0.1313, 0.6446], ["O", 0.8874, 0.002, 0.9156], ["O", 0.1791, 0.5581, 0.9422], ["O", 0.3528, 0.6712, 0.6489], ["O", 0.9972, 0.8523, 0.8382], ["O", 0.668, 0.5899, 0.6998], ["Ta", 0.6784, 0.0573, 0.7803], ["Ta", 0.8033, 0.1666, 0.7167], ["O", 0.6612, 0.1923, 0.8476], ["O", 0.3382, 0.9693, 0.6892], ["O", 0.7455, 0.7377, 0.8462], ["O", 0.9074, 0.6161, 0.8064], ["O", 0.149, 0.2911, 0.8464], ["O", 0.9377, 0.2585, 0.9082], ["O", 0.382, 0.7155, 0.7974], ["O", 0.361, 0.0596, 0.7414], ["O", 0.439, 0.5018, 0.9087], ["O", 0.777, 0.0386, 0.748], ["B", 0.7831, 0.5061, 0.8017], ["O", 0.4632, 0.4636, 0.9628], ["Ta", 0.005, 0.8169, 0.7978], ["Ta", 0.5816, 0.6123, 0.8829], ["Ta", 0.4942, 0.1106, 0.6704], ["O", 0.674, 0.362, 0.9588], ["O", 0.9975, 0.5841, 0.9175], ["O", 0.41, 0.4273, 0.7231], ["O", 0.494, 0.2652, 0.6991], ["B", 0.8961, 0.0826, 0.6617], ["O", 0.126, 0.3534, 0.6451], ["B", 0.6863, 0.3234, 0.7632], ["O", 0.5132, 0.2702, 0.8309], ["O", 0.7613, 0.3675, 0.9014], ["O", 0.9631, 0.758, 0.753], ["O", 0.9535, 0.482, 0.9614]]}, "structure_after_r2scan": {"lattice_angstrom": [[9.567, 5.524, 0.0], [-9.567, 5.524, 0.0], [0.0, 0.0, 46.099]], "sites_fractional": [["Ga", 0.9909, 0.4905, 0.6109], ["Ga", 0.1568, 0.8421, 0.6107], ["Ga", 0.0006, 0.004, 0.6071], ["Ga", 0.1649, 0.3351, 0.6077], ["Ga", 0.3325, 0.6673, 0.6084], ["Ga", 0.3388, 0.166, 0.6094], ["Ga", 0.5062, 0.5016, 0.6103], ["Ga", 0.6689, 0.8314, 0.6083], ["Ga", 0.501, 0.9967, 0.6062], ["Ga", 0.6684, 0.3297, 0.61], ["Ga", 0.8318, 0.6609, 0.604], ["Ga", 0.8341, 0.1644, 0.6062], ["N", 0.1606, 0.6681, 0.5988], ["N", 0.33, 0.9951, 0.5948], ["N", 0.1717, 0.1689, 0.5958], ["N", 0.3374, 0.5017, 0.5959], ["N", 0.5008, 0.829, 0.5943], ["N", 0.5039, 0.3351, 0.5955], ["N", 0.6653, 0.665, 0.5935], ["N", 0.8325, 0.9964, 0.5933], ["N", 0.6669, 0.1655, 0.5938], ["N", 0.8305, 0.4932, 0.5935], ["N", 0.9948, 0.8345, 0.593], ["N", 0.9991, 0.3332, 0.5932], ["Ga", 0.1647, 0.6668, 0.554], ["Ga", 0.3323, 0.9991, 0.5526], ["Ga", 0.168, 0.1674, 0.5527], ["Ga", 0.3348, 0.5003, 0.553], ["Ga", 0.5006, 0.8326, 0.5521], ["Ga", 0.5015, 0.3343, 0.5531], ["Ga", 0.6656, 0.6663, 0.5519], ["Ga", 0.8329, 0.9991, 0.5517], ["Ga", 0.6671, 0.1676, 0.552], ["Ga", 0.8327, 0.4976, 0.552], ["Ga", 0.9999, 0.8338, 0.5515], ["Ga", 0.9997, 0.3339, 0.5519], ["N", 0.0, 0.5, 0.5384], ["N", 0.1667, 0.8333, 0.5384], ["N", 0.0, 0.0, 0.5384], ["N", 0.1667, 0.3333, 0.5384], ["N", 0.3333, 0.6667, 0.5384], ["N", 0.3333, 0.1667, 0.5384], ["N", 0.5, 0.5, 0.5384], ["N", 0.6667, 0.8333, 0.5384], ["N", 0.5, 0.0, 0.5384], ["N", 0.6667, 0.3333, 0.5384], ["N", 0.8333, 0.6667, 0.5384], ["N", 0.8333, 0.1667, 0.5384], ["Ga", 0.0, 0.5, 0.496], ["Ga", 0.1667, 0.8333, 0.496], ["Ga", 0.0, 0.0, 0.496], ["Ga", 0.1667, 0.3333, 0.496], ["Ga", 0.3333, 0.6667, 0.496], ["Ga", 0.3333, 0.1667, 0.496], ["Ga", 0.5, 0.5, 0.496], ["Ga", 0.6667, 0.8333, 0.496], ["Ga", 0.5, 0.0, 0.496], ["Ga", 0.6667, 0.3333, 0.496], ["Ga", 0.8333, 0.6667, 0.496], ["Ga", 0.8333, 0.1667, 0.496], ["N", 0.1667, 0.6667, 0.4821], ["N", 0.3333, 1.0, 0.4821], ["N", 0.1667, 0.1667, 0.4821], ["N", 0.3333, 0.5, 0.4821], ["N", 0.5, 0.8333, 0.4821], ["N", 0.5, 0.3333, 0.4821], ["N", 0.6667, 0.6667, 0.4821], ["N", 0.8333, 1.0, 0.4821], ["N", 0.6667, 0.1667, 0.4821], ["N", 0.8333, 0.5, 0.4821], ["N", 0.0, 0.8333, 0.4821], ["N", 1.0, 0.3333, 0.4821], ["Ga", 0.1667, 0.6667, 0.4396], ["Ga", 0.3333, 1.0, 0.4396], ["Ga", 0.1667, 0.1667, 0.4396], ["Ga", 0.3333, 0.5, 0.4396], ["Ga", 0.5, 0.8333, 0.4396], ["Ga", 0.5, 0.3333, 0.4396], ["Ga", 0.6667, 0.6667, 0.4396], ["Ga", 0.8333, 1.0, 0.4396], ["Ga", 0.6667, 0.1667, 0.4396], ["Ga", 0.8333, 0.5, 0.4396], ["Ga", 0.0, 0.8333, 0.4396], ["Ga", 1.0, 0.3333, 0.4396], ["N", 0.0, 0.5, 0.4257], ["N", 0.1667, 0.8333, 0.4257], ["N", 0.0, 0.0, 0.4257], ["N", 0.1667, 0.3333, 0.4257], ["N", 0.3333, 0.6667, 0.4257], ["N", 0.3333, 0.1667, 0.4257], ["N", 0.5, 0.5, 0.4257], ["N", 0.6667, 0.8333, 0.4257], ["N", 0.5, 0.0, 0.4257], ["N", 0.6667, 0.3333, 0.4257], ["N", 0.8333, 0.6667, 0.4257], ["N", 0.8333, 0.1667, 0.4257], ["Ga", 0.0, 0.5, 0.3833], ["Ga", 0.1667, 0.8333, 0.3833], ["Ga", 0.0, 0.0, 0.3833], ["Ga", 0.1667, 0.3333, 0.3833], ["Ga", 0.3333, 0.6667, 0.3833], ["Ga", 0.3333, 0.1667, 0.3833], ["Ga", 0.5, 0.5, 0.3833], ["Ga", 0.6667, 0.8333, 0.3833], ["Ga", 0.5, 0.0, 0.3833], ["Ga", 0.6667, 0.3333, 0.3833], ["Ga", 0.8333, 0.6667, 0.3833], ["Ga", 0.8333, 0.1667, 0.3833], ["N", 0.1667, 0.6667, 0.3694], ["N", 0.3333, 1.0, 0.3694], ["N", 0.1667, 0.1667, 0.3694], ["N", 0.3333, 0.5, 0.3694], ["N", 0.5, 0.8333, 0.3694], ["N", 0.5, 0.3333, 0.3694], ["N", 0.6667, 0.6667, 0.3694], ["N", 0.8333, 1.0, 0.3694], ["N", 0.6667, 0.1667, 0.3694], ["N", 0.8333, 0.5, 0.3694], ["N", 0.0, 0.8333, 0.3694], ["N", 1.0, 0.3333, 0.3694], ["H", 0.3333, 1.0, 0.3473], ["H", 0.1667, 0.1667, 0.3473], ["H", 0.3333, 0.5, 0.3473], ["H", 0.5, 0.8333, 0.3473], ["H", 0.6667, 0.6667, 0.3473], ["H", 0.6667, 0.1667, 0.3473], ["H", 0.8333, 0.5, 0.3473], ["H", 0.0, 0.8333, 0.3473], ["H", 1.0, 0.3333, 0.3473], ["Ga", 0.9981, 0.5001, 0.0013], ["Ga", 0.1651, 0.8343, 0.9991], ["Ga", 1.0, 0.002, 0.0011], ["Ga", 0.17, 0.3347, 0.0015], ["Ga", 0.3398, 0.6739, 0.9999], ["Ga", 0.3339, 0.1666, 0.0001], ["Ga", 0.4993, 0.4991, 0.0018], ["Ga", 0.67, 0.834, 0.9995], ["Ga", 0.5008, 0.0039, 0.0003], ["Ga", 0.6684, 0.3371, 0.999], ["Ga", 0.8335, 0.6674, 0.0007], ["Ga", 0.8351, 0.1684, 0.0022], ["N", 0.1681, 0.6682, 0.0129], ["N", 0.3311, 0.9992, 0.0139], ["N", 0.1684, 0.167, 0.0146], ["N", 0.3336, 0.504, 0.0142], ["N", 0.5073, 0.8407, 0.014], ["N", 0.501, 0.3319, 0.0142], ["N", 0.6659, 0.6657, 0.0142], ["N", 0.8334, 0.0009, 0.0148], ["N", 0.6694, 0.1716, 0.0136], ["N", 0.8332, 0.5016, 0.0147], ["N", 0.9998, 0.835, 0.0139], ["N", 0.0039, 0.3367, 0.0144], ["Ga", 0.1672, 0.6673, 0.0558], ["Ga", 0.3327, 0.9998, 0.0561], ["Ga", 0.1671, 0.1664, 0.0566], ["Ga", 0.3332, 0.5009, 0.0565], ["Ga", 0.5017, 0.8349, 0.0561], ["Ga", 0.5003, 0.3327, 0.0563], ["Ga", 0.6668, 0.6668, 0.0564], ["Ga", 0.833, 0.9996, 0.0566], ["Ga", 0.6667, 0.1676, 0.0561], ["Ga", 0.8326, 0.5, 0.0565], ["Ga", 0.0002, 0.8336, 0.0562], ["Ga", 0.0008, 0.3341, 0.0567], ["N", 0.0, 0.5, 0.0702], ["N", 0.1667, 0.8333, 0.0702], ["N", 0.0, 0.0, 0.0702], ["N", 0.1667, 0.3333, 0.0702], ["N", 0.3333, 0.6667, 0.0702], ["N", 0.3333, 0.1667, 0.0702], ["N", 0.5, 0.5, 0.0702], ["N", 0.6667, 0.8333, 0.0702], ["N", 0.5, 0.0, 0.0702], ["N", 0.6667, 0.3333, 0.0702], ["N", 0.8333, 0.6667, 0.0702], ["N", 0.8333, 0.1667, 0.0702], ["Ga", 0.0, 0.5, 0.1127], ["Ga", 0.1667, 0.8333, 0.1127], ["Ga", 0.0, 0.0, 0.1127], ["Ga", 0.1667, 0.3333, 0.1127], ["Ga", 0.3333, 0.6667, 0.1127], ["Ga", 0.3333, 0.1667, 0.1127], ["Ga", 0.5, 0.5, 0.1127], ["Ga", 0.6667, 0.8333, 0.1127], ["Ga", 0.5, 0.0, 0.1127], ["Ga", 0.6667, 0.3333, 0.1127], ["Ga", 0.8333, 0.6667, 0.1127], ["Ga", 0.8333, 0.1667, 0.1127], ["N", 0.1667, 0.6667, 0.1266], ["N", 0.3333, 1.0, 0.1266], ["N", 0.1667, 0.1667, 0.1266], ["N", 0.3333, 0.5, 0.1266], ["N", 0.5, 0.8333, 0.1266], ["N", 0.5, 0.3333, 0.1266], ["N", 0.6667, 0.6667, 0.1266], ["N", 0.8333, 1.0, 0.1266], ["N", 0.6667, 0.1667, 0.1266], ["N", 0.8333, 0.5, 0.1266], ["N", 0.0, 0.8333, 0.1266], ["N", 1.0, 0.3333, 0.1266], ["Ga", 0.1667, 0.6667, 0.169], ["Ga", 0.3333, 1.0, 0.169], ["Ga", 0.1667, 0.1667, 0.169], ["Ga", 0.3333, 0.5, 0.169], ["Ga", 0.5, 0.8333, 0.169], ["Ga", 0.5, 0.3333, 0.169], ["Ga", 0.6667, 0.6667, 0.169], ["Ga", 0.8333, 1.0, 0.169], ["Ga", 0.6667, 0.1667, 0.169], ["Ga", 0.8333, 0.5, 0.169], ["Ga", 0.0, 0.8333, 0.169], ["Ga", 1.0, 0.3333, 0.169], ["N", 0.0, 0.5, 0.1829], ["N", 0.1667, 0.8333, 0.1829], ["N", 0.0, 0.0, 0.1829], ["N", 0.1667, 0.3333, 0.1829], ["N", 0.3333, 0.6667, 0.1829], ["N", 0.3333, 0.1667, 0.1829], ["N", 0.5, 0.5, 0.1829], ["N", 0.6667, 0.8333, 0.1829], ["N", 0.5, 0.0, 0.1829], ["N", 0.6667, 0.3333, 0.1829], ["N", 0.8333, 0.6667, 0.1829], ["N", 0.8333, 0.1667, 0.1829], ["Ga", 0.0, 0.5, 0.2254], ["Ga", 0.1667, 0.8333, 0.2254], ["Ga", 0.0, 0.0, 0.2254], ["Ga", 0.1667, 0.3333, 0.2254], ["Ga", 0.3333, 0.6667, 0.2254], ["Ga", 0.3333, 0.1667, 0.2254], ["Ga", 0.5, 0.5, 0.2254], ["Ga", 0.6667, 0.8333, 0.2254], ["Ga", 0.5, 0.0, 0.2254], ["Ga", 0.6667, 0.3333, 0.2254], ["Ga", 0.8333, 0.6667, 0.2254], ["Ga", 0.8333, 0.1667, 0.2254], ["N", 0.1667, 0.6667, 0.2392], ["N", 0.3333, 1.0, 0.2392], ["N", 0.1667, 0.1667, 0.2392], ["N", 0.3333, 0.5, 0.2392], ["N", 0.5, 0.8333, 0.2392], ["N", 0.5, 0.3333, 0.2392], ["N", 0.6667, 0.6667, 0.2392], ["N", 0.8333, 1.0, 0.2392], ["N", 0.6667, 0.1667, 0.2392], ["N", 0.8333, 0.5, 0.2392], ["N", 0.0, 0.8333, 0.2392], ["N", 1.0, 0.3333, 0.2392], ["H", 0.3333, 1.0, 0.2614], ["H", 0.1667, 0.1667, 0.2614], ["H", 0.3333, 0.5, 0.2614], ["H", 0.5, 0.8333, 0.2614], ["H", 0.6667, 0.6667, 0.2614], ["H", 0.6667, 0.1667, 0.2614], ["H", 0.8333, 0.5, 0.2614], ["H", 0.0, 0.8333, 0.2614], ["H", 1.0, 0.3333, 0.2614], ["O", 0.1591, 0.7631, 0.7954], ["Ta", 0.8045, 0.5017, 0.9325], ["O", 0.1537, 0.8233, 0.9597], ["Ta", 0.4035, 0.9141, 0.7254], ["O", 0.3977, 0.7255, 0.9625], ["O", 0.1066, 0.2175, 0.7925], ["O", 0.6916, 0.8132, 0.648], ["O", 0.5611, 0.5259, 0.6498], ["O", 0.4499, 0.2745, 0.9136], ["O", 0.8235, 0.3126, 0.6908], ["Ta", 0.7512, 0.7053, 0.6682], ["O", 0.4648, 0.6839, 0.87], ["O", 0.7598, 0.3908, 0.7882], ["O", 0.5623, 0.6522, 0.8116], ["O", 0.7126, 0.811, 0.8993], ["O", 0.845, 0.1781, 0.8038], ["Ta", 0.3789, 0.2259, 0.7441], ["O", 0.4399, 0.7808, 0.698], ["O", 0.9856, 0.0352, 0.6496], ["O", 0.5958, 0.0662, 0.7046], ["O", 0.1932, 0.1957, 0.7324], ["B", 0.8797, 0.8416, 0.8514], ["Ta", 0.025, 0.296, 0.8169], ["O", 0.4939, 0.0459, 0.9622], ["B", 0.3528, 0.6569, 0.8874], ["O", 0.8948, 0.955, 0.8651], ["Ta", 0.8326, 0.8151, 0.9341], ["B", 0.5838, 0.1993, 0.8255], ["Ta", 0.3536, 0.3444, 0.9354], ["B", 0.8076, 0.9572, 0.8876], ["O", 0.684, 0.3004, 0.6507], ["O", 0.2659, 0.7498, 0.7425], ["B", 0.5271, 0.7492, 0.8044], ["O", 0.8397, 0.6686, 0.9605], ["B", 0.3995, 0.7358, 0.6728], ["O", 0.2218, 0.5459, 0.8807], ["B", 0.2129, 0.3847, 0.6678], ["O", 0.1003, 0.4761, 0.8044], ["O", 0.3157, 0.3497, 0.6677], ["O", 0.8689, 0.1806, 0.9628], ["O", 0.373, 0.7331, 0.9119], ["O", 0.6274, 0.888, 0.8037], ["Ta", 0.4899, 0.4168, 0.6876], ["Ta", 0.7486, 0.2071, 0.8835], ["O", 0.7446, 0.0362, 0.8805], ["O", 0.194, 0.4394, 0.6932], ["O", 0.5154, 0.9451, 0.7574], ["O", 0.1722, 0.2691, 0.9096], ["B", 0.9865, 0.6383, 0.7524], ["O", 0.1163, 0.9199, 0.6448], ["O", 0.5667, 0.1176, 0.8027], ["O", 0.0965, 0.9968, 0.7901], ["O", 0.5706, 0.3326, 0.7563], ["O", 0.9896, 0.0092, 0.9608], ["B", 0.319, 0.6787, 0.9388], ["B", 0.1401, 0.8743, 0.9339], ["O", 0.9355, 0.4492, 0.6486], ["B", 0.8207, 0.3565, 0.6629], ["O", 0.6718, 0.5162, 0.8161], ["O", 0.2477, 0.4997, 0.7575], ["O", 0.4019, 0.1688, 0.6462], ["B", 0.5694, 0.4129, 0.8347], ["Ta", 0.2174, 0.6422, 0.7787], ["O", 0.8732, 0.0802, 0.6911], ["O", 0.0218, 0.5466, 0.7533], ["O", 0.9445, 0.3172, 0.8565], ["B", 0.6989, 0.6763, 0.817], ["O", 0.7133, 0.8239, 0.9611], ["Ta", 0.1048, 0.3527, 0.8808], ["O", 0.5186, 0.9911, 0.6453], ["B", 0.0568, 0.558, 0.9399], ["B", 0.0207, 0.9316, 0.6607], ["O", 0.5365, 0.4617, 0.8584], ["B", 0.1692, 0.1381, 0.7885], ["Ta", 0.4366, 0.1047, 0.9303], ["O", 0.2639, 0.9586, 0.9181], ["O", 0.3372, 0.1779, 0.9595], ["O", 0.8076, 0.7568, 0.7982], ["O", 0.9323, 0.8489, 0.6819], ["O", 0.7159, 0.2269, 0.7524], ["O", 0.1712, 0.3028, 0.9613], ["O", 0.3103, 0.2087, 0.7822], ["O", 0.0169, 0.8509, 0.9222], ["O", 0.7287, 0.6102, 0.9124], ["O", 0.8396, 0.6468, 0.6435], ["Ta", 0.1781, 0.3606, 0.7302], ["O", 0.9874, 0.2864, 0.7338], ["O", 0.5758, 0.1152, 0.9048], ["Ta", 0.9969, 0.1698, 0.9397], ["O", 0.8374, 0.1383, 0.6448], ["O", 0.8939, 0.0082, 0.9145], ["O", 0.1831, 0.5665, 0.9422], ["O", 0.3517, 0.6736, 0.649], ["O", 0.9921, 0.8411, 0.8398], ["O", 0.6606, 0.5839, 0.6998], ["Ta", 0.6782, 0.0495, 0.7813], ["Ta", 0.8016, 0.1674, 0.7175], ["O", 0.6694, 0.2124, 0.8485], ["O", 0.3384, 0.9598, 0.6888], ["O", 0.742, 0.7212, 0.8486], ["O", 0.9131, 0.5993, 0.8111], ["O", 0.152, 0.2918, 0.8477], ["O", 0.9416, 0.2655, 0.9087], ["O", 0.3903, 0.71, 0.7976], ["O", 0.3519, 0.0479, 0.7406], ["O", 0.4398, 0.5077, 0.9093], ["O", 0.775, 0.0362, 0.7483], ["B", 0.7859, 0.5023, 0.8044], ["O", 0.4663, 0.4683, 0.963], ["Ta", 0.0021, 0.8015, 0.7997], ["Ta", 0.5857, 0.6179, 0.8832], ["Ta", 0.4937, 0.1063, 0.671], ["O", 0.6785, 0.3677, 0.9591], ["O", 0.0022, 0.596, 0.9181], ["O", 0.4062, 0.4167, 0.7232], ["O", 0.4927, 0.2573, 0.6999], ["B", 0.894, 0.0839, 0.662], ["O", 0.1324, 0.3627, 0.6449], ["B", 0.6785, 0.3156, 0.765], ["O", 0.5188, 0.278, 0.8282], ["O", 0.77, 0.3769, 0.902], ["O", 0.9576, 0.7347, 0.7556], ["O", 0.9571, 0.4885, 0.9615]]}, "definitions": "The barrier for holes is the channel's valence edge less the insulator's, and that for electrons is the insulator's conduction edge less the channel's. By our own rule, the glass's valence edge passes over one filled level for every 20 anions, which in oxides usually puts it 0.2 to 0.7 eV under the highest, and with nitrogen can put it further. Its conduction edge passes over up to as many empty levels that are spread over fewer than ten atoms.", "run_times": ["r²SCAN and HSE06 on the channel's crystal (4 atoms): 11 s on 16 vCPUs (Intel Xeon).", "melt, quench and vibrations of the glass with PET-MAD, 6 runs (108 atoms): 2,777 to 2,928 s each on 4 vCPUs (AMD EPYC).", "r²SCAN relaxation of the glass in the DFT code, 6 runs (108 atoms): 196 to 463 s each on 16 vCPUs (AMD EPYC).", "levels of the glass in the DFT code, once with HSE06 and twice with dielectric-dependent PBE0, 6 runs (108 atoms): 207 to 938 s each on 16 vCPUs (AMD EPYC).", "melt and quench of the insulator on the channel with PET-MAD, 10 runs (291 atoms): 809 to 2,109 s each on 16 vCPUs (AMD EPYC, Intel Xeon).", "r²SCAN relaxation of the stack in the DFT code, 10 runs (381 atoms): 459 to 954 s each on 16 vCPUs (AMD EPYC, Intel Xeon)."]}